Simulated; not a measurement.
{"formula": "Ag2ScSn3Se6", "space_group": "C2/m", "property": "Mössbauer parameters", "of": {"nucleus": "119Sn"}, "method": {"name": "r²SCAN", "program": "dft", "known_error": "In our tests its isomer shifts missed 27 measured ones by 0.12 mm/s on average, and its splittings were typically a quarter off, and too large for tin(II)."}, "notes": ["The parameters are for atoms at rest. Velocities are for the γ ray of 23.87 keV. The splitting has the sign of eQVzz, for the excited level's tabulated quadrupole moment Q of −132 mb (Stone, IAEA, INDC(NDS)-0833, 2021). A site's number counts its element's sites in the structure's order.", "The isomer shift is against CaSnO₃ or SnO₂, from the density at the nucleus by a straight line that is fitted to the measured shifts of 27 sites. How well it ranks similar crystals hasn't been tested.", "Spin–orbit coupling is left out, which can move the gradients at and beside Sn. In our tests it moved some heavy elements' by next to nothing, and Bi's in Bi₂Se₃ by over half."], "structure": {"cell": {"a": 7.079, "b": 12.348, "c": 7.068, "beta": 109.41}, "sites": [["Ag", "4g", 0, 0.3268, 0], ["Sc", "2a", 0, 0, 0], ["Sn", "2d", 0, 0.5, 0.5], ["Sn", "4h", 0, 0.1611, 0.5], ["Se", "4i", 0.2395, 0, 0.7574], ["Se", "8j", 0.2393, 0.156, 0.2289]], "relaxed_in": "r²SCAN", "starting_structure": "a calculated one from the Alexandria database"}, "values": {"sites": {"Sn1": {"isomer_shift_mm_per_s": 3.45, "quadrupole_splitting_mm_per_s": -0.82, "Vzz_1e21_V_per_m2": 9.89, "asymmetry": 0.0, "Vzz_axis": "towards a neighbouring Se"}, "Sn2": {"isomer_shift_mm_per_s": 3.58, "quadrupole_splitting_mm_per_s": -0.17, "Vzz_1e21_V_per_m2": 2.08, "asymmetry": 0.27, "Vzz_axis": "at 44° to its shortest bond (to Se)"}}, "mean_isomer_shift_mm_per_s": 3.54}, "ground_state": {"method": "r²SCAN", "program": "dft", "energy_above_hull_meV_per_atom": 55, "magnetic_order": "none"}, "notes_on_the_results": {"notes": ["By Löwdin's projections, Sn1's valence shell holds 1.81 s and 1.74 p electrons, of which the p orbital along the axis of Vzz holds 0.53 electrons, and the two across it 0.61 each on average; Sn2's valence shell holds 1.85 s and 1.73 p electrons, of which the p orbital along the axis of Vzz holds 0.56 electrons, and the two across it 0.59 each on average. These counts move charge from anions to cations, so they compare only between sites with like neighbours, and to about 0.03 electron. In our tests an imbalance of under 0.2 electron followed the gradient poorly. In a few test crystals an s electron was worth about +3.6 mm/s of shift, and a p electron −0.4."]}, "run_times": {"this_property": ["r²SCAN single point with electric field gradients, 2 runs (12 atoms): 23 s (9×9×9 k-mesh) and 24 s (288 k-points) on 16 vCPUs.", "r²SCAN single point (12 atoms, 288 k-points): 32 s on 16 vCPUs (Intel Xeon).", "Together these used 21 vCPU-minutes."]}}